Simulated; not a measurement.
{"formula": "Be2C", "space_group": "Fm-3m", "property": "surface energy and band edges", "of": {"face": "(3 3 1)", "termination": "Be, with C at 0.25 Å beneath it as cut"}, "method": {"name": "r²SCAN on a slab, with HSE06 for the band edges that are marked so", "program": "dft", "known_error": "In our tests on ten faces, ionisation energies were on average 0.4 eV off in HSE06 and 0.8 in r²SCAN, and up to 1.1 and 1.7 too low (MgO), and seven faces' affinities 0.3 and 0.4 eV off on average, and up to 0.9 and 1.2; the surface energy is untested."}, "notes": ["The cut breaks 29.5 Be–C (1.87 Å) bonds per nm², for the two new faces together.", "The slab is bare and stoichiometric. A learned potential (PET-OMat) chose its cut and starting positions, from which r²SCAN relaxed it, with its middle held. A reconstruction may have been missed.", "The remaining notes are on the crystal's structure and ground state.", "The gap in r²SCAN is typically 20 to 30% too narrow, by our tests."], "structure": {"cell": {"a": 4.321}, "sites": [["Be", "8c", 0.25, 0.25, 0.25], ["C", "4a", 0, 0, 0]], "relaxed_in": "r²SCAN", "starting_structure": "a measured one from the Crystallography Open Database", "slab": {"atoms": 51, "thickness_A": 16.9, "surface_cell": {"a": 3.06, "b": 6.83, "gamma": 77.1}}}, "values": {"surface_energy_J_per_m2": 2.11, "ionisation_energy_eV": 4.31, "electron_affinity_eV": 2.78, "ionisation_energy_hse06_eV": 4.6, "electron_affinity_hse06_eV": 2.69, "gap_at_face_eV": 1.53, "tensile_surface_stress_averaged_over_directions_N_per_m": 2.0, "outer_atoms_move_out_from_slab_middle_A": {"Be": -0.09}}, "ground_state": {"method": "r²SCAN", "program": "dft", "energy_above_hull_meV_per_atom": 0, "magnetic_order": "none"}, "run_times": {"this_property": ["The learned potential PET-OMat, first guess at the structure, which DFT may not use (3 atoms): 12 s on 4 vCPUs (AMD EPYC).", "The learned potential PET-OMat, screening and relaxations of candidate slabs, 3 runs (at most 128 atoms): from 35 s (1 face) to 64 s (7 faces) on 16 vCPUs (AMD EPYC), summing to 2.4 min.", "r²SCAN relaxation in a fixed cell (18 atoms, 36 k-points, cell with vacuum, 5 steps): 9 s on 4 vCPUs (Intel Xeon 6975P-C).", "r²SCAN relaxation in a fixed cell, 7 runs (cell with vacuum): from 6 s (27 atoms, 36 k-points, 2 steps) to 18 s (84 atoms, 12 k-points, 3 steps) on 16 vCPUs (AMD EPYC), summing to 78 s.", "r²SCAN single point, 13 runs: from 3 s (18 atoms, 49 k-points, cell with vacuum) to 19 s (60 atoms, 8 k-points, cell with vacuum) on 4 vCPUs, summing to 2.0 min.", "r²SCAN single point, 3 runs (21 k-points, cell with vacuum): from 11 s (51 atoms) to 12 s (84 atoms) on 16 vCPUs (AMD EPYC), summing to 35 s.", "r²SCAN single point with band energies, 3 runs: from 3 s (3 atoms, 432 k-points, bands at 1 k-point) to 12 s (27 atoms, 49 k-points, bands at 19 k-points, cell with vacuum) on 4 vCPUs (AMD EPYC), summing to 19 s.", "r²SCAN single point with band energies, 3 runs (cell with vacuum): from 17 s (42 atoms, 35 k-points, bands at 44 k-points) to 36 s (84 atoms, 21 k-points, bands at 28 k-points) on 16 vCPUs (AMD EPYC), summing to 73 s.", "HSE06 single point with band energies (3 atoms, 432 k-points, bands at 1 k-point): 5 s on 16 vCPUs (AMD EPYC).", "HSE06 single point, 4 runs (cell with vacuum): from 7 s (18 atoms, 16 k-points) to 28 s (60 atoms, 8 k-points) on 16 vCPUs (AMD EPYC), summing to 63 s.", "Together these used 2.0 vCPU-hours.", "These runs were for 4 cuts of its faces together."]}}